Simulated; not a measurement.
{"formula": "CrW2O6", "space_group": "P3", "property": "band gap and magnetic moments under pressure", "method": {"name": "r²SCAN+U (U = 1 eV on Cr and 3 eV on W), from cells of slightly less and more volume with the shape and atoms relaxed, at 0 K", "program": "dft", "known_error": "In our tests of r²SCAN on nine mostly stiff crystals without moments, the gap's dE/d ln V was on average 1.0 eV from the measured one and its dE/dP 7 meV per GPa, though a soft crystal's error per GPa can be many times that, and those tests say nothing of a magnet's slopes."}, "notes": ["The slopes leave out spin–orbit coupling, which can change them.", "The remaining notes are on the crystal's structure and ground state.", "The gap in r²SCAN+U may be too narrow, but a U on Mo or W can also open a gap in a crystal that is really a metal.", "The magnetic orders were compared without spin–orbit coupling, which is strong on W, and can change which is lowest.", "r²SCAN+U can choose the wrong magnetic order, or give one to a crystal that really has none.", "With a U, an order of the d orbitals can distort a crystal far more than it really does."], "caution": "Some of these results are doubtful; see the notes after them.", "values": {"gap_slope_with_pressure_meV_per_GPa": -3.4, "gap_slope_with_log_volume_eV": 0.83, "least_direct_gap_slope_with_log_volume_eV": 0.76, "log_moment_slope_with_log_volume": 0.17, "hydrostatic_bulk_modulus_GPa": 241}, "structure": {"cell": {"a": 8.665, "c": 4.52}, "sites": [["Cr", "1a", 0, 0, 0], ["Cr", "1b", "1/3", "2/3", 0.0034], ["Cr", "1c", "2/3", "1/3", 0.4957], ["W", "3d", 0.0229, 0.3389, 0.495], ["W", "3d", 0.3546, 0.3304, 0.9927], ["O", "3d", 0.0911, 0.8641, 0.7638], ["O", "3d", 0.11, 0.551, 0.77], ["O", "3d", 0.2061, 0.7621, 0.2341], ["O", "3d", 0.2263, 0.0993, 0.2227], ["O", "3d", 0.4458, 0.2122, 0.7241], ["O", "3d", 0.5499, 0.4415, 0.2587]], "relaxed_in": "r²SCAN+U (U = 1 eV on Cr and 3 eV on W)", "starting_structure": "a calculated one from the Alexandria database"}, "ground_state": {"method": "r²SCAN+U", "program": "dft", "energy_above_hull_meV_per_atom": 40, "band_gap_eV": 0.71, "band_gap_with_spin_orbit_eV": 0.61, "magnetic_order": "ferromagnetic", "kind_of_order_is_decided_in_this_method": false}, "notes_on_the_results": {"notes": ["With 2% less and more volume (steps of 0.02 in ln V), and the shape and atoms relaxed, in the same magnetic order, the pressure changes by +5.01 and −4.64 GPa, which is a bulk modulus of 241 GPa. Each 1% of volume changes a by 0.26% and c by 0.49%.", "The r²SCAN+U gap changes by −16 meV when squeezed and by +17 meV when stretched, so dE/d ln V is 0.83 eV and dE/dP is −3.4 meV per GPa.", "The least direct gap changes by −13 meV when squeezed and by +18 meV when stretched, so its dE/d ln V is 0.76 eV and its dE/dP is −3.2 meV per GPa.", "The integral of the spin density's size, which is 0.70 μB per atom, changes by −0.31% when squeezed and by +0.35% when stretched, so d ln m/d ln V is 0.17. The net moment doesn't change.", "A slope of under 1 eV in the volume is within the method's error, so even its sign is unsure.", "The remaining notes are on the crystal's structure and ground state.", "The crystal's relaxation began in space group P321 with 27 atoms in the primitive cell, and didn't keep that symmetry.", "The magnetic order is undecided, since the lowest states are too close to rank with confidence."]}, "run_times": {"this_property": ["r²SCAN+U relaxation in a fixed cell, 5 runs (54 atoms, 81 k-points, spin-polarised): from 2.8 min (1 step) to 5.5 min (7 steps) on 16 vCPUs, summing to 22 min.", "r²SCAN+U single point, 3 runs (27 atoms, 162 k-points, spin-polarised): 35 to 75 s each on 16 vCPUs, summing to 2.5 min.", "r²SCAN+U single point with band energies, 3 runs (27 atoms, 162 k-points, bands at 29 k-points, spin-polarised): 34 to 48 s each on 16 vCPUs (AMD EPYC), summing to 1.9 min.", "Together these used 6.9 vCPU-hours."]}}